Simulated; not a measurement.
{"formula": "Hf5Rh2In4", "space_group": "Pbam", "property": "Bader charges", "method": {"name": "r²SCAN, with Bader's analysis of the density", "program": "our DFT code", "known_error": "In our tests on over 100 crystals, our DFT code's and VASP's mean charges of an element differed by 0.01 e in the median, and by about 0.3 e at most, in perchlorates, where our DFT code's match a calculation with all the electrons."}, "notes": ["Sites are numbered by element in the order of the structure's list, and are given only where an element's atoms differ by 0.05 e or more.", "A Bader charge is not an oxidation state: in a salt it's usually smaller, and in an alloy it also counts how the atoms share the space.", "Our own script averages the atoms' charges, and gives any maximum of the density on a bond between two like atoms of a non-metal or metalloid to those atoms.", "Electrons between the atoms, as in an electride, count as an atom's unless the density has a maximum there.", "The values leave out spin–orbit coupling."], "values": {"mean_charges_e": {"Hf": 1.26, "Rh": -1.83, "In": -0.66}, "charges_of_unlike_sites_e": {"Hf1": 0.71, "Hf2": 1.23, "Hf3": 1.57, "In1": -0.55, "In2": -0.77}, "mean_basin_volumes_Å3": {"Hf": 16.2, "Rh": 22.4, "In": 23.7}}, "structure": {"cell": {"a": 7.563, "b": 17.4, "c": 3.354}, "sites": [["Hf", "2a", 0, 0, 0], ["Hf", "4g", 0.1414, 0.4196, 0], ["Hf", "4g", 0.2351, 0.7225, 0], ["Rh", "4h", 0.0549, 0.307, 0.5], ["In", "4h", 0.0561, 0.8509, 0.5], ["In", "4h", 0.1967, 0.5669, 0.5]], "relaxed_in": "r²SCAN", "starting_structure": "a measured one from the Crystallography Open Database"}, "ground_state": {"method": "r²SCAN", "program": "our DFT code", "energy_above_hull_meV_per_atom": 0, "magnetic_order": "none"}, "run_times": {"this_property": ["Our DFT code, r²SCAN single point with Bader charges (22 atoms, 200 k-points): 60 s on 16 vCPUs (AMD EPYC)."]}}